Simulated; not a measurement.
{"formula": "BaNd2PtO5", "space_group": "P4/mbm", "property": "shifts of the vibrations at Γ with pressure", "method": {"name": "harmonic modes at Γ, from force constants by perturbation theory in r²SCAN, in cells with 2% less and more volume, with the shape and atoms relaxed", "program": "Our DFT code, with our own scripts for the modes and their slopes", "known_error": "In our tests on 14 insulators without moments, half of 62 measured slopes, all under 10 cm⁻¹ per GPa, were met within 0.4, and nine in ten within 1.1."}, "notes": ["A Grüneisen parameter is −d ln ν/d ln V, and a slope is that times the frequency over the bulk modulus, both at zero pressure and 0 K.", "In our tests, two codes' Grüneisen parameters differed by up to 0.15 for lines above 170 cm⁻¹, and mostly by up to 0.4 for those from 90 to 150, and none under 90 was compared. For a line near 90 cm⁻¹ that pressure softens fast, they were −5.9 and −4.4.", "Polar modes are taken at their transverse frequencies.", "Our tests of these vibrations against measurement had no crystal with a partly filled 4f shell in the core.", "The values leave out spin–orbit coupling.", "The remaining notes are on the crystal's structure and ground state.", "Nd is calculated as trivalent, with its 4f electrons held in the core, so their moment and levels are left out. Its PAW file is pslibrary's, regenerated with an added f projector that was set by agreement with VASP.", "The gap in r²SCAN is usually too narrow, but the 4f levels that are left out, above all Pr's and Tb's, can really lie inside a wide gap, and make the real one narrower still.", "With spin–orbit coupling a gap in r²SCAN is usually too narrow, so it needn't be nearer the real one than the gap without.", "The ground state's values with spin–orbit coupling are our DFT code's without it, plus the changes that VASP finds in r²SCAN, since our DFT code can't add it with our PAW files that hold 4f electrons in the core."], "caution": "The crystal's structure or ground state is in some doubt; see the notes after the results.", "structure": {"cell": {"a": 6.781, "c": 5.937}, "sites": [["Ba", "2a", 0, 0, 0], ["Nd", "4h", 0.1732, 0.6732, 0.5], ["Pt", "2d", 0, 0.5, 0], ["O", "2b", 0, 0, 0.5], ["O", "8k", 0.3603, 0.8603, 0.2525]], "relaxed_in": "r²SCAN", "starting_structure": "a measured one from the Crystallography Open Database"}, "values": {"highest_mode_slope_cm-1_per_GPa": 6.2, "highest_mode_gruneisen_parameter": 1.18, "least_gruneisen_parameter_of_modes_from_50_cm-1": 0.46, "modes": [{"frequency_cm-1": 78, "symmetry": "A1u", "allowed_in": "neither Raman nor infrared", "gruneisen_parameter": 3.9, "slope_cm-1_per_GPa": 2.2, "kinetic_energy_and_motion": "Ba 99%"}, {"frequency_cm-1": 78, "symmetry": "A2u", "allowed_in": "infrared", "gruneisen_parameter": 4.8, "slope_cm-1_per_GPa": 2.7, "kinetic_energy_and_motion": "Ba 74%, Pt 16%"}, {"frequency_cm-1": 82, "symmetry": "Eu", "allowed_in": "infrared", "gruneisen_parameter": 2.5, "slope_cm-1_per_GPa": 1.5, "kinetic_energy_and_motion": "Ba 83%"}, {"frequency_cm-1": 84, "symmetry": "B1g", "allowed_in": "Raman", "gruneisen_parameter": 3.1, "slope_cm-1_per_GPa": 1.9, "kinetic_energy_and_motion": "Nd 99%"}, {"frequency_cm-1": 87, "symmetry": "Eu", "allowed_in": "infrared", "gruneisen_parameter": 3.3, "slope_cm-1_per_GPa": 2.1, "kinetic_energy_and_motion": "Ba 81%"}, {"frequency_cm-1": 104, "symmetry": "Eu", "allowed_in": "infrared", "gruneisen_parameter": 2.1, "slope_cm-1_per_GPa": 1.6, "kinetic_energy_and_motion": "Pt 66%, Nd 19%; shifts PtO₄ groups"}, {"frequency_cm-1": 111, "symmetry": "B1u", "allowed_in": "neither Raman nor infrared", "gruneisen_parameter": 1.7, "slope_cm-1_per_GPa": 1.4, "kinetic_energy_and_motion": "Nd 94%"}, {"frequency_cm-1": 120, "symmetry": "Eg", "allowed_in": "Raman", "gruneisen_parameter": 2.3, "slope_cm-1_per_GPa": 2.0, "kinetic_energy_and_motion": "Nd 91%"}, {"frequency_cm-1": 134, "symmetry": "A1u", "allowed_in": "neither Raman nor infrared", "gruneisen_parameter": 2.4, "slope_cm-1_per_GPa": 2.3, "kinetic_energy_and_motion": "O 99%"}, {"frequency_cm-1": 136, "symmetry": "B1u", "allowed_in": "neither Raman nor infrared", "gruneisen_parameter": 1.7, "slope_cm-1_per_GPa": 1.7, "kinetic_energy_and_motion": "Pt 81%; shifts PtO₄ groups"}, {"frequency_cm-1": 138, "symmetry": "Eu", "allowed_in": "infrared", "gruneisen_parameter": 2.3, "slope_cm-1_per_GPa": 2.4, "kinetic_energy_and_motion": "Pt 52%, Nd 41%; shifts PtO₄ groups"}, {"frequency_cm-1": 161, "symmetry": "A1g", "allowed_in": "Raman", "gruneisen_parameter": 2.2, "slope_cm-1_per_GPa": 2.6, "kinetic_energy_and_motion": "Nd 100%"}, {"frequency_cm-1": 168, "symmetry": "A2g", "allowed_in": "neither Raman nor infrared", "gruneisen_parameter": 2.8, "slope_cm-1_per_GPa": 3.5, "kinetic_energy_and_motion": "Nd 80%, O 20%"}, {"frequency_cm-1": 175, "symmetry": "Eu", "allowed_in": "infrared", "gruneisen_parameter": 2.03, "slope_cm-1_per_GPa": 2.6, "kinetic_energy_and_motion": "Nd 73%"}, {"frequency_cm-1": 177, "symmetry": "Eg", "allowed_in": "Raman", "gruneisen_parameter": 2.91, "slope_cm-1_per_GPa": 3.8, "kinetic_energy_and_motion": "O 91%; turns PtO₄ groups"}, {"frequency_cm-1": 178, "symmetry": "A2u", "allowed_in": "infrared", "gruneisen_parameter": 1.98, "slope_cm-1_per_GPa": 2.6, "kinetic_energy_and_motion": "Nd 38%, Pt 36%, O 23%"}, {"frequency_cm-1": 217, "symmetry": "B1g", "allowed_in": "Raman", "gruneisen_parameter": 2.16, "slope_cm-1_per_GPa": 3.4, "kinetic_energy_and_motion": "O 99%; turns PtO₄ groups"}, {"frequency_cm-1": 227, "symmetry": "Eu", "allowed_in": "infrared", "gruneisen_parameter": 2.13, "slope_cm-1_per_GPa": 3.5, "kinetic_energy_and_motion": "O 83%; bends PtO₄ groups"}, {"frequency_cm-1": 233, "symmetry": "Eg", "allowed_in": "Raman", "gruneisen_parameter": 1.66, "slope_cm-1_per_GPa": 2.8, "kinetic_energy_and_motion": "O 100%; turns PtO₄ groups"}, {"frequency_cm-1": 237, "symmetry": "B2g", "allowed_in": "Raman", "gruneisen_parameter": 1.3, "slope_cm-1_per_GPa": 2.2, "kinetic_energy_and_motion": "Nd 98%"}, {"frequency_cm-1": 251, "symmetry": "B2u", "allowed_in": "neither Raman nor infrared", "gruneisen_parameter": 1.59, "slope_cm-1_per_GPa": 2.9, "kinetic_energy_and_motion": "O 100%; bends PtO₄ groups"}, {"frequency_cm-1": 255, "symmetry": "A2u", "allowed_in": "infrared", "gruneisen_parameter": 0.67, "slope_cm-1_per_GPa": 1.3, "kinetic_energy_and_motion": "O 77%, Nd 18%"}, {"frequency_cm-1": 277, "symmetry": "A2g", "allowed_in": "neither Raman nor infrared", "gruneisen_parameter": 0.89, "slope_cm-1_per_GPa": 1.8, "kinetic_energy_and_motion": "O 80%, Nd 20%; turns PtO₄ groups"}, {"frequency_cm-1": 319, "symmetry": "Eu", "allowed_in": "infrared", "gruneisen_parameter": 1.43, "slope_cm-1_per_GPa": 3.3, "kinetic_energy_and_motion": "O 91%; bends PtO₄ groups"}, {"frequency_cm-1": 323, "symmetry": "Eu", "allowed_in": "infrared", "gruneisen_parameter": 2.03, "slope_cm-1_per_GPa": 4.8, "kinetic_energy_and_motion": "O 98%; stretches Nd–O"}, {"frequency_cm-1": 345, "symmetry": "A1u", "allowed_in": "neither Raman nor infrared", "gruneisen_parameter": 0.99, "slope_cm-1_per_GPa": 2.5, "kinetic_energy_and_motion": "O 99%; bends PtO₄ groups"}, {"frequency_cm-1": 346, "symmetry": "B1u", "allowed_in": "neither Raman nor infrared", "gruneisen_parameter": 0.46, "slope_cm-1_per_GPa": 1.1, "kinetic_energy_and_motion": "O 93%; bends PtO₄ groups"}, {"frequency_cm-1": 349, "symmetry": "A2u", "allowed_in": "infrared", "gruneisen_parameter": 0.63, "slope_cm-1_per_GPa": 1.6, "kinetic_energy_and_motion": "O 87%; bends PtO₄ groups"}, {"frequency_cm-1": 357, "symmetry": "A1g", "allowed_in": "Raman", "gruneisen_parameter": 0.61, "slope_cm-1_per_GPa": 1.6, "kinetic_energy_and_motion": "O 100%; bends PtO₄ groups"}, {"frequency_cm-1": 370, "symmetry": "B2g", "allowed_in": "Raman", "gruneisen_parameter": 0.65, "slope_cm-1_per_GPa": 1.8, "kinetic_energy_and_motion": "O 99%; bends PtO₄ groups"}, {"frequency_cm-1": 417, "symmetry": "Eu", "allowed_in": "infrared", "gruneisen_parameter": 1.5, "slope_cm-1_per_GPa": 4.6, "kinetic_energy_and_motion": "O 99%; stretches Nd–O"}, {"frequency_cm-1": 576, "symmetry": "B1u", "allowed_in": "neither Raman nor infrared", "gruneisen_parameter": 1.72, "slope_cm-1_per_GPa": 7.2, "kinetic_energy_and_motion": "O 91%; stretches Pt–O antisymmetrically"}, {"frequency_cm-1": 587, "symmetry": "A2u", "allowed_in": "infrared", "gruneisen_parameter": 1.64, "slope_cm-1_per_GPa": 7.1, "kinetic_energy_and_motion": "O 93%; stretches Pt–O antisymmetrically"}, {"frequency_cm-1": 643, "symmetry": "Eu", "allowed_in": "infrared", "gruneisen_parameter": 1.35, "slope_cm-1_per_GPa": 6.4, "kinetic_energy_and_motion": "O 94%; stretches Pt–O antisymmetrically"}, {"frequency_cm-1": 655, "symmetry": "Eg", "allowed_in": "Raman", "gruneisen_parameter": 1.44, "slope_cm-1_per_GPa": 6.9, "kinetic_energy_and_motion": "O 100%; stretches Pt–O antisymmetrically"}, {"frequency_cm-1": 706, "symmetry": "A1g", "allowed_in": "Raman", "gruneisen_parameter": 1.2, "slope_cm-1_per_GPa": 6.2, "kinetic_energy_and_motion": "O 100%; stretches Pt–O symmetrically"}, {"frequency_cm-1": 717, "symmetry": "B2g", "allowed_in": "Raman", "gruneisen_parameter": 1.18, "slope_cm-1_per_GPa": 6.2, "kinetic_energy_and_motion": "O 99%; stretches Pt–O symmetrically"}], "bulk_modulus_GPa": 136, "percent_change_of_axes_for_1_percent_of_volume": {"a": 0.36, "c": 0.29}}, "ground_state": {"method": "r²SCAN", "program": "our DFT code", "energy_above_hull_meV_per_atom": 0, "magnetic_order_without_4f_moments": "none"}, "notes_on_the_results": {"notes": ["A separate calculation of its harmonic spectrum, by frozen waves, found no imaginary mode at its own wavevectors.", "The remaining notes are on the crystal's structure and ground state.", "The crystal's relaxation began in space group P-4b2 with 18 atoms in the primitive cell, and ended within 0.03 Å of the higher symmetry of space group P4/mbm.", "The ground state's band edges weren't searched for again with spin–orbit coupling, so its gap with that may be too wide."]}, "run_times": {"this_property": ["Our DFT code, r²SCAN relaxation in a fixed cell, 5 runs (18 atoms, 128 k-points): from 14 s (1 step) to 27 s (4 steps) on 16 vCPUs (AMD EPYC), summing to 1.7 min.", "Our DFT code, r²SCAN DFPT Γ-point phonons with their ground state, 3 runs (18 atoms, 36 k-points): 3.8 to 5.9 min each on 16 vCPUs (Intel Xeon), summing to 14 min.", "Together these used 4.3 vCPU-hours."]}}